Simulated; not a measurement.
{"formula": "NiCO4", "space_group": "P2_1", "property": "Bader charges", "method": {"name": "r²SCAN+U (U = 2.4 eV on Ni), with Bader's analysis of the density", "program": "our DFT code", "known_error": "In our tests on over 100 crystals, our DFT code's and VASP's mean charges of an element differed by 0.01 e in the median, and by about 0.3 e at most, in perchlorates, where our DFT code's match a calculation with all the electrons."}, "notes": ["Sites are numbered by element in the order of the structure's list, and are given only where an element's atoms differ by 0.05 e or more.", "A Bader charge is not an oxidation state: in a salt it's usually smaller, and in an alloy it also counts how the atoms share the space.", "Our own script averages the atoms' charges, and gives any maximum of the density on a bond between two like atoms of a non-metal or metalloid to those atoms.", "The remaining notes are on the crystal's structure and ground state.", "In our tests on oxides, the gap in r²SCAN with a U missed measured ones by 0.5 eV on average, and was about as often too wide as too narrow.", "r²SCAN+U can choose the wrong magnetic order, or give one to a crystal that really has none."], "caution": "The crystal's structure or ground state is in some doubt; see the notes after the results.", "structure": {"cell": {"a": 3.093, "b": 8.851, "c": 9.189, "beta": 90.71}, "sites": [["Ni", "2a", 0.109, 0, 0.3778], ["Ni", "2a", 0.1116, 0.8595, 0.8722], ["C", "2a", 0.3029, 0.3209, 0.4055], ["C", "2a", 0.3064, 0.5303, 0.9024], ["O", "2a", 0.0515, 0.7164, 0.2334], ["O", "2a", 0.1187, 0.2068, 0.4572], ["O", "2a", 0.1302, 0.6488, 0.946], ["O", "2a", 0.1356, 0.0982, 0.7537], ["O", "2a", 0.3783, 0.4195, 0.9931], ["O", "2a", 0.3791, 0.4373, 0.4884], ["O", "2a", 0.3902, 0.3306, 0.268], ["O", "2a", 0.391, 0.5068, 0.7654]], "relaxed_in": "r²SCAN+U (U = 2.4 eV on Ni)", "starting_structure": "a calculated one from the Alexandria database"}, "values": {"mean_charges_e": {"Ni": 1.43, "C": 2.38, "O": -0.95}, "charges_of_unlike_sites_e": {"O1": 0.03, "O2": -1.25, "O3": -1.26, "O4": -0.05, "O5": -1.26, "O6": -1.27, "O7": -1.28, "O8": -1.28}, "mean_basin_volumes_Å3": {"Ni": 9.4, "C": 2.8, "O": 12.7}}, "ground_state": {"method": "r²SCAN+U", "program": "our DFT code", "energy_above_hull_meV_per_atom": 106, "magnetic_order": "ferrimagnetic"}, "notes_on_the_results": {"notes": ["The remaining notes are on the crystal's structure and ground state.", "The crystal's relaxation began in space group P2_1/c with 24 atoms in the primitive cell, and didn't keep that symmetry.", "The crystal holds O₂ or O₃ units that are hardly reduced. They gain from oxygen's fitted energy without having reacted, so it looks more stable than it is."]}, "run_times": {"this_property": ["Our DFT code, r²SCAN+U single point with Bader charges (24 atoms, 144 k-points, spin-polarised): 95 s on 16 vCPUs (AMD EPYC)."]}}